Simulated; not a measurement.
{"formula": "La2CrN3", "space_group": "C2/c", "property": "band gap", "method": {"name": "HSE06, without phonons or spin–orbit coupling", "program": "dft", "known_error": "In our tests HSE06 left no gap in two magnets that are measured to have one of about 1 eV or more."}, "notes": ["The calculation keeps the crystal's symmetry, so it could miss a gap that needs orbitals or charges to order, or atoms to pair.", "The remaining notes are on the crystal's structure and ground state.", "r²SCAN can give a metal moments that are too large, or that the real one lacks, and can choose the wrong order."], "caution": "The crystal's structure or ground state is in some doubt; see the notes after the results.", "values": {"band_gap_eV": 0.0}, "structure": {"cell": {"a": 5.495, "b": 11.027, "c": 12.104, "beta": 93.39}, "sites": [["La", "8f", 0.2325, 0.2045, 0.352], ["La", "8f", 0.243, 0.1058, 0.931], ["Cr", "8f", 0.2287, 0.4996, 0.8308], ["N", "4e", 0, 0.3991, 0.25], ["N", "4e", 0, 0.9975, 0.25], ["N", "8f", 0.1972, 0.3299, 0.8674], ["N", "8f", 0.2369, 0.0981, 0.5366]], "relaxed_in": "r²SCAN", "starting_structure": "a calculated one from the Alexandria database"}, "ground_state": {"method": "r²SCAN", "program": "dft", "energy_above_hull_meV_per_atom": 3, "band_gap_eV": 0.0, "magnetic_order": "antiferromagnetic"}, "notes_on_the_results": {"notes": ["The remaining notes are on the crystal's structure and ground state.", "The crystal's relaxation began in space group Cmce with 24 atoms in the primitive cell, and didn't keep that symmetry.", "Against the structure on which the magnetic orders were first compared, the lowest one's relaxation strains the crystal by up to 3.2% and shifts atoms by up to 0.61 Å."]}, "run_times": {"this_property": ["HSE06 single point with band energies (24 atoms, 50 k-points, bands at 11 k-points, spin-polarised): 2.7 min on 32 vCPUs (AMD EPYC).", "PBEsol+U single point, 5 runs (24 atoms, 12 k-points, spin-polarised): 27 to 42 s each on 4 vCPUs (Intel Xeon), summing to 2.9 min.", "PBEsol+U search for the lowest filling of the orbitals (24 atoms, 12 k-points, spin-polarised, light settings): 2.9 min on 4 vCPUs (AMD EPYC 7R43).", "HSE06 single point (24 atoms, 50 k-points, spin-polarised): 2.1 min on 32 vCPUs (AMD EPYC).", "Together these used 3.0 vCPU-hours."]}}